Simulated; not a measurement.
{"formula": "SnSi7N10", "space_group": "Pc", "property": "electric field gradients and quadrupole couplings", "method": {"name": "r²SCAN", "program": "dft", "known_error": "In our tests on 74 crystals, 83 quadrupole couplings of various elements lay typically 10% from the measured ones, and within 25% four times in five, though small ones can be far off."}, "notes": ["The gradients are for atoms at rest. Vzz is the tensor's principal value of largest size. A coupling is the size of eQVzz/h, for the isotope's tabulated quadrupole moment Q (Stone, IAEA, INDC(NDS)-0833, 2021). A site's number counts its element's sites in the structure's order.", "Spin–orbit coupling is left out, which can move the gradients at and beside Sn. In our tests it moved some heavy elements' by next to nothing, and Bi's in Bi₂Se₃ by over half.", "The remaining notes are on the crystal's structure and ground state.", "The gap in r²SCAN is typically 20 to 30% too narrow, by our tests."], "caution": "Some of these results are doubtful; see the notes after them.", "values": {"sites": {"Sn": {"Vzz_1e21_V_per_m2": -28.4, "asymmetry": 0.33}, "Si1": {"Vzz_1e21_V_per_m2": 2.34, "asymmetry": 0.68}, "Si2": {"Vzz_1e21_V_per_m2": -0.91, "asymmetry": 0.95}, "Si3": {"Vzz_1e21_V_per_m2": -3.14, "asymmetry": 0.94}, "Si4": {"Vzz_1e21_V_per_m2": 1.29, "asymmetry": 0.73}, "Si5": {"Vzz_1e21_V_per_m2": -4.84, "asymmetry": 0.67}, "Si6": {"Vzz_1e21_V_per_m2": -1.37, "asymmetry": 0.78}, "Si7": {"Vzz_1e21_V_per_m2": -3.98, "asymmetry": 0.54}, "N1": {"Vzz_1e21_V_per_m2": -4.45, "asymmetry": 0.34, "Vzz_axis": "at 86° to its shortest bond (to Si)", "isotope": "14N", "quadrupole_coupling_size_MHz": 2.2, "highest_NQR_line_MHz": 1.83}, "N2": {"Vzz_1e21_V_per_m2": -3.31, "asymmetry": 0.19, "Vzz_axis": "at 77° to its shortest bond (to Si)", "isotope": "14N", "quadrupole_coupling_size_MHz": 1.63, "highest_NQR_line_MHz": 1.3}, "N3": {"Vzz_1e21_V_per_m2": -4.44, "asymmetry": 0.08, "Vzz_axis": "at 86° to its shortest bond (to Si)", "isotope": "14N", "quadrupole_coupling_size_MHz": 2.19, "highest_NQR_line_MHz": 1.69}, "N4": {"Vzz_1e21_V_per_m2": -1.13, "asymmetry": 0.56, "Vzz_axis": "at 62° to its shortest bond (to Si)", "isotope": "14N", "quadrupole_coupling_size_MHz": 0.559, "highest_NQR_line_MHz": 0.497}, "N5": {"Vzz_1e21_V_per_m2": -4.09, "asymmetry": 0.25, "Vzz_axis": "at 83° to its shortest bond (to Si)", "isotope": "14N", "quadrupole_coupling_size_MHz": 2.02, "highest_NQR_line_MHz": 1.65}, "N6": {"Vzz_1e21_V_per_m2": -4.45, "asymmetry": 0.03, "Vzz_axis": "at 90° to its shortest bond (to Si)", "isotope": "14N", "quadrupole_coupling_size_MHz": 2.2, "highest_NQR_line_MHz": 1.67}, "N7": {"Vzz_1e21_V_per_m2": -3.1, "asymmetry": 0.02, "Vzz_axis": "at 83° to its shortest bond (to Si)", "isotope": "14N", "quadrupole_coupling_size_MHz": 1.53, "highest_NQR_line_MHz": 1.16}, "N8": {"Vzz_1e21_V_per_m2": -4.42, "asymmetry": 0.19, "Vzz_axis": "at 77° to its shortest bond (to Si)", "isotope": "14N", "quadrupole_coupling_size_MHz": 2.19, "highest_NQR_line_MHz": 1.74}, "N9": {"Vzz_1e21_V_per_m2": 2.7, "asymmetry": 0.83, "Vzz_axis": "towards a neighbouring Si", "isotope": "14N", "quadrupole_coupling_size_MHz": 1.34, "highest_NQR_line_MHz": 1.28}, "N10": {"Vzz_1e21_V_per_m2": -3.16, "asymmetry": 0.43, "Vzz_axis": "at 80° to its shortest bond (to Si)", "isotope": "14N", "quadrupole_coupling_size_MHz": 1.56, "highest_NQR_line_MHz": 1.34}}}, "structure": {"cell": {"a": 6.811, "b": 6.769, "c": 9.685, "beta": 106.22}, "sites": [["Sn", "2a", 0.0113, 0.0036, 0.0022], ["Si", "2a", 0.1215, 0.4032, 0.4073], ["Si", "2a", 0.3088, 0.3832, 0.7157], ["Si", "2a", 0.3675, 0.0257, 0.3493], ["Si", "2a", 0.4977, 0.3689, 0.0199], ["Si", "2a", 0.5491, 0.0243, 0.6572], ["Si", "2a", 0.6755, 0.3639, 0.3241], ["Si", "2a", 0.8575, 0.379, 0.6417], ["N", "2a", 0.0904, 0.4272, 0.7678], ["N", "2a", 0.1733, 0.1666, 0.368], ["N", "2a", 0.3012, 0.4983, 0.557], ["N", "2a", 0.3228, 0.1292, 0.6952], ["N", "2a", 0.4509, 0.1183, 0.0025], ["N", "2a", 0.5113, 0.4605, 0.8565], ["N", "2a", 0.5691, 0.1354, 0.3022], ["N", "2a", 0.7143, 0.4146, 0.158], ["N", "2a", 0.7466, 0.1638, 0.6553], ["N", "2a", 0.9, 0.3717, 0.4656]], "relaxed_in": "r²SCAN", "starting_structure": "a calculated one from the Alexandria database"}, "ground_state": {"method": "r²SCAN", "program": "dft", "energy_above_hull_meV_per_atom": 101, "magnetic_order": "none"}, "notes_on_the_results": {"notes": ["By Löwdin's projections, N1's p orbital along the axis of Vzz holds 1.70 electrons, and the two across it 1.46 each on average; N3's p orbital along the axis of Vzz holds 1.70 electrons, and the two across it 1.47 each on average; N6's p orbital along the axis of Vzz holds 1.70 electrons, and the two across it 1.47 each on average. These counts move charge from anions to cations, so they compare only between sites with like neighbours, and to about 0.03 electron. In our tests such counts followed large changes of a gradient, but not always those of about 10%.", "Where the asymmetry is near 1, Vzz's sign and axis say little."]}, "run_times": {"this_property": ["r²SCAN single point with electric field gradients (36 atoms, 90 k-points): 20 s on 16 vCPUs (AMD EPYC).", "r²SCAN single point (36 atoms, 90 k-points): 26 s on 16 vCPUs (AMD EPYC).", "Together these used 12 vCPU-minutes."]}}